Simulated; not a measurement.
{"material": "amorphous Hf₆₂Al₃₈ oxide", "nominal_atomic_percent": {"Al": 13.52, "Hf": 22.06, "O": 64.41}, "how_its_cells_were_made": "The learned potential PET-MAD-S 1.6 cooled 6 melts of about 103 atoms (starting temperature 3900 to 4400 K) at 87 to 97 K/ps, with its pressure corrected to DFT's, to 45% of their starting temperature, and then to 300 K in a few ps. VASP, in r²SCAN+rVV10 without spin, then relaxed each glass's atoms and volume at 0 K. Springs kept the hot anions from pairing. So fast a quench leaves more disorder than a real glass has, and the composition may really crystallise or unmix.", "cell": "Number 6 of 6. One cell's values scatter about the glass's.", "atoms_in_the_cell": {"Al": 14, "Hf": 23, "O": 67}, "structure": {"method": "A learned potential's quench, last relaxed in r²SCAN+rVV10 by our DFT code.", "cubic_cell_side_angstrom": 10.655, "positions_angstrom": {"Al": [[2.54, 6.02, 8.81], [0.41, 6.03, 6.44], [5.17, 1.23, 4.9], [0.23, 9.2, 6.27], [7.82, 5.1, 9.46], [0.6, 10.19, 3.74], [6.69, 5.59, 1.47], [9.15, 8.27, 10.17], [5.1, 4.44, 9.8], [6.61, 10.62, 9.65], [3.22, 9.27, 4.51], [10.46, 1.97, 6.37], [2.41, 9.37, 8.74], [1.25, 6.55, 3.43]], "Hf": [[1.25, 9.01, 0.99], [10.29, 5.67, 1.12], [2.67, 4.38, 0.96], [5.7, 9.34, 6.87], [2.95, 1.14, 2.98], [3.27, 1.44, 10.1], [6.13, 8.94, 1.69], [3.72, 6.48, 6.04], [0.85, 3.47, 3.9], [8.74, 0.12, 1.35], [6.19, 2.3, 8.04], [0.32, 3.82, 9.08], [8.21, 7.33, 7.41], [5.04, 4.27, 3.99], [8.27, 2.97, 3.14], [3.12, 2.98, 6.99], [8.33, 4.31, 6.15], [9.81, 0.1, 8.69], [4.75, 7.66, 9.53], [8.38, 7.19, 3.49], [5.87, 2.1, 1.25], [4.06, 7.12, 2.74], [8.23, 10.24, 4.88]], "O": [[5.02, 2.29, 6.26], [4.37, 3.27, 0.37], [4.6, 3.59, 8.33], [10.17, 4.76, 7.33], [3.59, 4.4, 5.47], [8.56, 6.77, 9.44], [4.54, 7.79, 0.92], [3.69, 5.52, 10.19], [4.24, 6.33, 7.96], [7.66, 9.07, 3.33], [3.65, 0.41, 4.71], [3.99, 0.92, 1.33], [2.18, 9.87, 2.79], [0.77, 5.39, 4.82], [9.64, 3.0, 5.1], [8.39, 6.21, 5.23], [0.93, 1.33, 3.63], [10.52, 2.03, 8.2], [1.17, 5.27, 10.35], [6.59, 0.22, 1.6], [7.98, 2.18, 1.34], [7.01, 3.84, 4.63], [8.15, 8.85, 0.87], [5.99, 9.16, 10.28], [2.63, 7.27, 4.33], [1.77, 2.74, 10.57], [2.11, 7.39, 1.95], [9.38, 4.44, 10.21], [10.32, 9.97, 10.43], [1.59, 9.59, 5.22], [0.89, 9.71, 7.9], [6.76, 3.59, 9.6], [6.45, 3.98, 2.17], [8.6, 1.0, 3.46], [6.38, 6.98, 2.49], [4.14, 5.13, 2.33], [1.93, 6.54, 7.1], [6.29, 7.84, 8.04], [2.99, 1.34, 8.15], [2.51, 7.74, 9.5], [10.27, 6.99, 2.94], [9.95, 9.19, 4.62], [4.65, 8.99, 3.26], [4.18, 8.5, 5.86], [7.89, 2.66, 7.15], [2.61, 3.11, 2.85], [2.31, 10.27, 10.32], [4.14, 9.34, 8.36], [2.09, 4.29, 8.19], [5.12, 2.13, 3.38], [10.46, 9.97, 2.16], [9.97, 3.73, 2.59], [10.2, 7.57, 6.68], [10.55, 7.53, 0.36], [6.49, 0.25, 7.92], [8.39, 5.81, 1.84], [7.55, 8.71, 6.07], [1.39, 2.63, 5.89], [6.31, 0.06, 5.3], [9.75, 0.29, 6.42], [5.11, 6.19, 4.54], [7.52, 5.35, 7.67], [8.82, 9.03, 8.52], [8.23, 0.61, 9.95], [1.27, 5.08, 2.34], [6.26, 5.8, 10.42], [5.48, 1.32, 9.92]]}}, "density": {"method": "The volume that VASP's r²SCAN+rVV10 gave after the learned potential's quench.", "known_error": "It was 4% from the measured density (root mean square) in 45 oxide glasses and dense films.", "g_per_cm3": 7.63}, "thermal_conductivity": {"method": "Calculated by the harmonic theory of Allen and Feldman, in r²SCAN+rVV10 without spin, by our plane-wave PAW DFT code. That relaxed the cell's atoms again at its volume, to 0.003 eV/Å, and found its force constants by perturbation theory, at 500 eV and Γ. They were interpolated to 4×4×4 wavevectors, with the long-ranged forces of the Born charges. A mode's diffusivity sums its couplings to the others by the heat flux, and we gave that sum's delta function a Gaussian's standard deviation of 1.2 meV, which is four spacings of the lower half of the modes. The modes have Bose–Einstein statistics, and the structure is frozen at every temperature. Anharmonicity, the long free paths of sound waves, any electrons' heat and a film's interfaces are left out.", "known_error": "It usually reads low, and it failed its check on films. For about 55 bulk oxide glasses at room temperature, it gave a median 0.8 of the measured value, and 0.65 to 1.1 for eight in ten. About a quarter of those were measured as diffusivities, which we multiplied by our own heat capacities. For 19 oxide and nitride films the median was 0.8 too, but that range was 0.5 to 1.6, and it predicted the changes between one laboratory's films no better than assuming none. In–Zn and In–Ga–Zn oxides read 0.45 to 0.75, and no oxide of Hf or Zr could be checked. Other temperatures are nearly unchecked, and the cold values can be much lower still, as Si₃N₄'s was at 100 K.", "at_300_k_w_per_m_k": 0.83, "along_x_y_and_z_at_300_k_w_per_m_k": [0.799, 0.805, 0.887], "by_temperature_w_per_m_k": {"100 K": 0.358, "150 K": 0.523, "200 K": 0.656, "250 K": 0.756, "300 K": 0.83, "400 K": 0.925, "500 K": 0.979, "600 K": 1.01}}, "dielectric_response": {"method": "Perturbation theory in r²SCAN+rVV10 by our DFT code, on a shifted 2×2×2 mesh, with the ions' part from the harmonic modes at Γ. One soft mode can dominate that part in a cell.", "known_error": "These weren't themselves checked against measurements. In 356 oxide cells both constants were a median 2% above those of a method in VASP, whose static constant erred by about 25% against measured oxides. That one was 1.6 to 1.8 times too high for five of nine films with much La or Zr, and only 0.4 to 0.6 of the four highest measured constants, those of Nb₂O₅, SrTa₂O₆, LaLuO₃ and a bismuth borate.", "electronic_dielectric_constant": 3.9, "static_dielectric_constant": 16.4, "mean_born_charges_e": {"Al": 2.95, "Hf": 4.86, "O": -2.29}}, "run_times": ["r²SCAN+rVV10 relaxation, perturbation theory with a field and Allen–Feldman sums in our DFT code (104 atoms): 823 s on 16 vCPUs (AMD EPYC)."]}